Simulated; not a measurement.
{"formula": "AsS2", "space_group": "P2_1", "property": "point defect", "of": {"defect": "F on S's site", "site": ["S", "2a", 0.3191, 0.5065, 0.4359]}, "method": {"name": "r²SCAN+rVV10 supercell at one k-point, searched from several starting structures in PBEsol, corrected for its size, and set against HSE06's band edges", "program": "VASP 6.6.1, with our DFT code for the band edges and the permittivity, and pydefect 0.10.1 for the correction", "known_error": "Twenty donors' levels were 0.15 eV from measured ones on average, but the seven deeper than 0.1 eV were 0.4 off and the worst 1.4; formation energies were 0.5 eV off for Schottky and Frenkel pairs, nearly all in halides, and a like calculation of neutral oxygen vacancies was 0.8 eV off."}, "notes": ["Charges from +1 to −1 were calculated, in a supercell of 72 atoms whose images lie 10.0 Å apart. There, at one mean-value k-point, away from Γ, VASP relaxed twelve defect structures with PBEsol, and then, with r²SCAN+rVV10, the best at each charge that the defect held. A relaxation stops, often at its first step in the second functional, once it is predicted to gain under 4 meV more in the first or 8 meV in the second, and that gain is counted. One that runs out of steps may have up to 50 meV left. The size correction (after Kumagai and Oba) uses a static permittivity of 7.4 to 13.7 by axis. Of three sites it is on the one that is lowest at a charge of +1, by 0.00 and 0.33 eV in PBEsol. Its other charges were started only there, and on another site its levels may differ. Of the eight sites that S has, only three were calculated.", "F₂ is taken as no richer than at 1000 K and 1 bar, and all else is at 0 K.", "Only the nearest neighbours are listed, so longer bonds may be left out.", "The remaining notes are on the crystal's structure and ground state.", "The gap in r²SCAN+rVV10 is typically 20 to 30% too narrow, by our tests."], "caution": "The crystal's structure or ground state is in some doubt; see the notes after the results.", "structure": {"cell": {"a": 7.154, "b": 10.007, "c": 7.922, "beta": 106.16}, "sites": [["As", "2a", 0.0355, 0, 0.3759], ["As", "2a", 0.1107, 0.5092, 0.1562], ["As", "2a", 0.2676, 0.2839, 0.9375], ["As", "2a", 0.4055, 0.2906, 0.4684], ["S", "2a", 0.0509, 0.2848, 0.6594], ["S", "2a", 0.0532, 0.2877, 0.1117], ["S", "2a", 0.237, 0.9742, 0.6592], ["S", "2a", 0.2693, 0.0007, 0.2194], ["S", "2a", 0.3186, 0.5054, 0.9783], ["S", "2a", 0.3191, 0.5065, 0.4359], ["S", "2a", 0.3616, 0.7885, 0.6858], ["S", "2a", 0.3957, 0.8154, 0.2457]], "relaxed_in": "r²SCAN+rVV10", "starting_structure": "a calculated one from the Materials Project"}, "values": {"host_band_gap_eV": 2.06, "stable_charges": [1, -1], "further_charges_may_be_stable": true, "transition_levels": [{"charges": "+1/-1", "above_valence_band_eV": 1.28, "below_conduction_band_eV": 0.78}], "formation_energy_with_fermi_level_at_valence_band_top_eV": {"+1": 0.08, "0": 1.39, "-1": 2.64}, "formation_energy_with_fermi_level_in_mid_gap_eV": 1.11, "growth_for_these_energies": {"favours_the_defect": "most", "chemical_potentials_from_elements_at_0_K_eV": {"F": -2.92, "S": 0.0}, "in_equilibrium_with": ["the phases into which the crystal would decompose, in its place", "solid As₂S₃ from the Materials Project", "solid AsF₃ from the Materials Project"]}, "capture_of_a_carrier": {"charge_before": -1, "captures": "hole", "zero_phonon_line_eV": 1.25, "relaxation_energy_eV": 0.77, "mean_phonon_energy_meV": null, "huang_rhys_factor": null, "classical_barrier_to_nonradiative_capture_eV": null, "emission_peak_if_radiative_eV": 0.48, "emission_width_at_300_K_eV": 0.47}}, "ground_state": {"method": "r²SCAN+rVV10", "program": "our DFT code", "energy_above_hull_meV_per_atom": 18, "magnetic_order": "none"}, "notes_on_the_results": {"notes": ["Aligned by the mean electrostatic potential, HSE06's valence-band top lies 0.31 eV below r²SCAN+rVV10's, and its conduction-band bottom 0.31 eV above r²SCAN+rVV10's, whose gap is 1.43 eV with the supercell's settings. Unless it is said below, a deep level stays put while those edges move, so its depth changes by that edge's shift.", "The level (+1/−1) takes more than one electron at once, but there the charge 0 lies 0.03 eV higher, so near that a negative U isn't shown.", "At a charge of +1, it has 1 As at 1.78 Å, where S had 2 As at 2.24 to 2.30 Å, and lies 0.6 Å off the site, and one As atom has moved 0.8 Å away from the defect's site. At a charge of −1, it has 1 As at 1.89 Å, where S had 2 As at 2.24 to 2.30 Å, and lies 1.0 Å off the site, and one As atom has moved 1.2 Å towards the defect's site.", "These energies put the crystal 18 meV per atom above its competing phases of other formulas, which is within the functional's error, so it is taken as level with them, which narrows the chemical potentials' range or fixes them.", "At a charge of −1 the defect can capture a hole from the valence-band top, which frees 1.25 eV. The atoms then rearrange, by 18.8 amu^½ Å in mass-weighted distance, and give 0.77 eV to phonons, so the emission peaks at 0.48 eV. Of that relaxation, 0.05 eV is the correction for the cell's size, mostly for the ions' polarisation beyond it. The motion and its forces are only those within the cell. An atom moves by 1.5 Å or more, so that distance is too long if a like site lies nearer. By the forces that set off that motion, the phonons' mean energy is 11 meV, and so the Huang–Rhys factor is 67. That makes the band 0.22 eV wide at half its height in the cold, and 0.47 eV at 300 K. The two states' parabolas cross 0.07 eV up, which is the classical barrier to capture without light. Any error in HSE06's gap passes into these energies. This capture is at the level (0/−1), 1.25 eV above the valence-band top and 0.81 eV below the conduction-band bottom. That isn't among the levels above, since the state at a charge of 0 misses being stable by 0.03 eV where it comes nearest. In that state, with one unpaired electron and 71% of the atoms' spin on two S, it has 1 As at 1.79 Å, where S had 2 As at 2.24 to 2.30 Å, and lies 0.6 Å off the site. One pair of parabolas doesn't describe so long a move, so the phonons' energy, the Huang–Rhys factor and the barrier can't be trusted. In our tests in GaN, this method's emission peaks were 0.15 to 0.9 eV too low.", "The remaining notes are on the crystal's structure and ground state.", "Only estimates put some other structures of this formula higher, so one may still be lower. They rest partly on a stored DFT result in ABINIT's r²SCAN, shifted by a fit to the scale of our DFT code's r²SCAN+rVV10, and partly on a structure that a learned potential relaxed, and DFT didn't."]}, "run_times": {"this_property": ["Our DFT code, r²SCAN single point (24 atoms, 20 k-points): 17 s on 4 vCPUs (AMD EPYC).", "Our DFT code, r²SCAN single point (24 atoms, 72 k-points): 19 s on 16 vCPUs (AMD EPYC).", "Our DFT code, r²SCAN single point with band energies, 2 runs (24 atoms): 12 s (40 k-points, bands at 4 k-points) and 29 s (20 k-points, bands at 69 k-points) on 16 vCPUs (AMD EPYC).", "Our DFT code, r²SCAN single point with band energies (24 atoms, 20 k-points, bands at 5 k-points): 25 s on 4 vCPUs (AMD EPYC).", "Our DFT code, HSE06 single point (24 atoms, 36 k-points): 2.6 min on 32 vCPUs (AMD EPYC).", "Our DFT code, r²SCAN DFPT Γ-point phonons, permittivity and Born charges with their ground state (24 atoms, 40 k-points, 40-point k-mesh for the density and further k-points of its own for the field's response): 3.9 min on 16 vCPUs (AMD EPYC).", "pydefect, finite-size charge corrections, 12 runs: 2 to 4 s each on 4 vCPUs, summing to 37 s.", "Its runs, timed or not, include those on the perfect crystal, and any on an element, but not those behind its hull of competing phases."]}}